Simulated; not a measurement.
{"formula": "LaZn3As3", "space_group": "P6_3/mmc", "property": "effective masses", "method": {"name": "r²SCAN without spin–orbit coupling or phonons, as the bare bands' conductivity masses, averaged over each edge's carriers at 300 K", "program": "The DFT code and BoltzTraP2 26.3.1", "known_error": "In our tests against HSE06 with spin–orbit coupling, r²SCAN's mean masses were 8% off for the electrons of 12 semiconductors and 13% off for the holes of nine, which were mostly too light."}, "notes": ["A carrier's mass is the harmonic mean over directions.", "The distance to the next band is the least at one k-point, among the states within 0.1 eV of the edge.", "Spin–orbit coupling splits a degenerate valence top, and can make the holes' density-of-states mass lighter."], "caution": "The crystal's structure or ground state is in some doubt; see the notes after the results.", "structure": {"cell": {"a": 4.186, "c": 20.756}, "sites": [["La", "2a", 0, 0, 0], ["Zn", "2c", "1/3", "2/3", 0.25], ["Zn", "4f", "1/3", "2/3", 0.6303], ["As", "2d", "1/3", "2/3", 0.75], ["As", "4f", "1/3", "2/3", 0.0891]], "relaxed_in": "r²SCAN", "starting_structure": "a guess, made by putting other elements into another crystal's structure, and relaxing or resizing it with learned potentials"}, "values": {"electron_mass_mₑ": 0.5, "electron_masses_by_direction_mₑ": {"in the ab plane": 0.45, "along c": 0.62}, "electron_density_of_states_mass_mₑ": 1.2, "effective_density_of_conduction_states_at_300_K_per_cm3": 3.2e+19, "conduction_bottom_at": "M", "distance_to_the_next_conduction_band_eV": 0.04, "hole_mass_mₑ": 0.49, "hole_masses_by_direction_mₑ": {"in the ab plane": 0.39, "along c": 0.97}, "hole_density_of_states_mass_mₑ": 0.82, "effective_density_of_valence_states_at_300_K_per_cm3": 1.9e+19, "valence_top_at": "Γ", "distance_to_the_next_valence_band_eV": 0.0}, "ground_state": {"method": "r²SCAN", "program": "dft", "energy_above_hull_meV_per_atom": 11, "magnetic_order": "none"}, "notes_on_the_results": {"notes": ["Two bands meet at the valence top, to within 5 meV.", "The remaining notes are on the crystal's structure and ground state.", "The crystal lies 11 meV per atom above another structure of this formula, one built by analogy with a form of PuZn₃As₃, in space group R-3.", "Another structure of this formula, a measured one (COD 4326722) in space group Pnma, lies 8 meV per atom below the crystal.", "In r²SCAN, a gap as narrow as this crystal's is often half the real one, or less."]}, "run_times": {"this_property": ["r²SCAN single point with band energies (14 atoms, 128 k-points, bands at 28 k-points): 15 s on 4 vCPUs (AMD EPYC).", "r²SCAN single point with band energies, 5 runs (14 atoms, 128 k-points): from 15 s (bands at 106 k-points) to 26 s (bands at 320 k-points) on 16 vCPUs (AMD EPYC), summing to 95 s.", "BoltzTraP2, band interpolation and Boltzmann transport (14 atoms, 7 bands, 394 irreducible k-points): 12 s on 4 vCPUs (AMD EPYC).", "Together these used 27 vCPU-minutes."]}}